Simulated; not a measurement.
{"formula": "Y3Co2Sn3", "space_group": "Cmcm", "property": "Bader charges", "method": {"name": "r²SCAN, with Bader's analysis of the density", "program": "our DFT code", "known_error": "In our tests on over 100 crystals, our DFT code's and VASP's mean charges of an element differed by 0.01 e in the median, and by about 0.3 e at most, in perchlorates, where our DFT code's match a calculation with all the electrons."}, "notes": ["Sites are numbered by element in the order of the structure's list, and are given only where an element's atoms differ by 0.05 e or more.", "A Bader charge is not an oxidation state: in a salt it's usually smaller, and in an alloy it also counts how the atoms share the space.", "Our own script averages the atoms' charges, and gives any maximum of the density on a bond between two like atoms of a non-metal or metalloid to those atoms.", "Electrons between the atoms, as in an electride, count as an atom's unless the density has a maximum there.", "The values leave out spin–orbit coupling.", "The remaining notes are on the crystal's structure and ground state.", "r²SCAN puts the magnetic metals Cr, Fe and Co too low in energy beside many of their compounds, so one that has been made can seem unstable, most of all where that element is among its competing phases.", "r²SCAN can give a metal moments that are too large, or that the real one lacks, and can choose the wrong order."], "caution": "The crystal's structure or ground state is in some doubt; see the notes after the results.", "values": {"mean_charges_e": {"Y": 1.6, "Co": -0.77, "Sn": -1.08}, "charges_of_unlike_sites_e": {"Sn1": -1.56, "Sn2": -0.84}, "mean_basin_volumes_Å3": {"Y": 16.9, "Co": 19.7, "Sn": 29.8}}, "structure": {"cell": {"a": 4.464, "b": 10.882, "c": 14.788}, "sites": [["Y", "4c", 0, 0.1435, 0.25], ["Y", "8f", 0, 0.423, 0.1094], ["Co", "8f", 0, 0.3007, 0.6109], ["Sn", "4c", 0, 0.8466, 0.25], ["Sn", "8f", 0, 0.1343, 0.0375]], "relaxed_in": "r²SCAN", "starting_structure": "a calculated one from the Alexandria database"}, "ground_state": {"method": "r²SCAN", "program": "our DFT code", "energy_above_hull_meV_per_atom": 81, "magnetic_order": "antiferromagnetic"}, "notes_on_the_results": {"notes": ["The remaining notes are on the crystal's structure and ground state.", "In its magnetic order, a distortion strains the crystal by up to 0.2% and shifts atoms by up to 0.03 Å, which is averaged out in the structure that is given."]}, "run_times": {"this_property": ["Our DFT code, r²SCAN single point with Bader charges (32 atoms, 144 k-points, spin-polarised): 6.8 min on 16 vCPUs (AMD EPYC)."]}}